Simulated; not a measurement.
{"formula": "CaPd3Cu8", "space_group": "P3m1", "property": "plasma frequency and Fermi velocity", "method": {"name": "r²SCAN", "program": "The DFT code and BoltzTraP2 26.3.1", "known_error": "In our tests on 28 metals, its plasma frequencies missed the measured ones by 13% in the median and were mostly too high, most of all in the magnets Fe and FeSn, at 1.7 and 2.6 times the measured."}, "notes": ["BoltzTraP2 interpolated the bands from 419 irreducible k-points. The sums over the Fermi surface are at 300 K, without spin–orbit coupling. The plasma frequency is Drude's, unscreened. All electrons are taken to have one mean free path λ, which isn't calculated. Correlations that make electrons heavier are left out."], "structure": {"cell": {"a": 4.855, "c": 7.922}, "sites": [["Ca", "1a", 0, 0, 0], ["Pd", "1a", 0, 0, 0.3821], ["Pd", "1b", "1/3", "2/3", 0.4987], ["Pd", "1b", "1/3", "2/3", 0.8597], ["Cu", "1c", "2/3", "1/3", 0.4325], ["Cu", "1c", "2/3", "1/3", 0.9329], ["Cu", "3d", 0.4968, 0.5032, 0.1941], ["Cu", "3d", 0.8348, 0.1652, 0.6756]], "relaxed_in": "r²SCAN", "starting_structure": "a calculated one from the Alexandria database"}, "values": {"plasma_frequency_eV": 4.32, "rms_fermi_velocity_1e5_m_per_s": 5.31, "resistivity_times_mean_free_path_1e-16_ohm_m2": 14.6, "lowest_plasma_frequency_eV": 3.62, "highest_plasma_frequency_eV": 4.63, "resistivity_times_mean_free_path_along_best_axis_1e-16_ohm_m2": 12.8, "resistivity_times_mean_free_path_along_worst_axis_1e-16_ohm_m2": 20.3}, "ground_state": {"method": "r²SCAN", "program": "dft", "energy_above_hull_meV_per_atom": 87, "magnetic_order": "none"}, "notes_on_the_results": {"notes": ["The plasma frequency is 4.63 eV in the ab plane and 3.62 along c, with a root mean square of 4.32. On their own k-mesh, these sums have 0.34 states per eV and atom at the Fermi level.", "The resistivity times λ is 12.8 × 10⁻¹⁶ Ω m² in the ab plane and 20.3 along c, with a harmonic mean of 14.6."]}, "run_times": {"this_property": ["r²SCAN single point with band energies (12 atoms, 320 k-points, bands at 69 k-points): 32 s on 4 vCPUs (AMD EPYC).", "r²SCAN single point with band energies, 4 runs (12 atoms, 320 k-points): from 21 s (bands at 173 k-points) to 45 s (bands at 419 k-points) on 16 vCPUs (Intel Xeon), summing to 2.2 min.", "BoltzTraP2, band interpolation and Boltzmann transport, 3 runs (12 atoms, 6 bands): from 5 s (69 irreducible k-points) to 7 s (419 irreducible k-points) on 4 vCPUs (Intel Xeon), summing to 18 s.", "Together these used 39 vCPU-minutes."]}}